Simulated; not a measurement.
{"formula": "Li4ZnMnO6", "space_group": "C2", "property": "band gap", "method": {"name": "HSE06, without phonons or spin–orbit coupling", "program": "dft", "known_error": "In our tests on 44 magnetic insulators of 3d metals, HSE06 missed the measured gap, mostly an edge of absorption, by 0.7 eV on average, and was usually too wide."}, "notes": ["Whether the gap is direct is judged in the zone of the magnetic cell, which is twice as large as the crystal's primitive cell and folds its bands.", "HSE06 can hold up moments and open a false gap in a compound that is really a metal, as many with one d electron or a mixed valence are.", "The remaining notes are on the crystal's structure and ground state.", "r²SCAN+U can choose the wrong magnetic order, or give one to a crystal that really has none."], "structure": {"cell": {"a": 5.002, "b": 8.63, "c": 5.036, "beta": 109.91}, "sites": [["Li", "2a", 0, 0, 0], ["Li", "2a", 0, 0.3241, 0], ["Li", "2a", 0, 0.671, 0], ["Li", "2b", 0, 0.1636, 0.5], ["Zn", "2b", 0, 0.8292, 0.5], ["Mn", "2b", 0, 0.497, 0.5], ["O", "4c", 0.222, 0.6562, 0.735], ["O", "4c", 0.234, 0.4887, 0.2733], ["O", "4c", 0.2448, 0.3447, 0.729]], "relaxed_in": "r²SCAN+U (U = 1.7 eV on Mn)", "starting_structure": "a calculated one from the Open Quantum Materials Database"}, "values": {"band_gap_eV": 1.09, "gap_type": "indirect", "least_direct_gap_eV": 1.29, "sizes_of_the_largest_moments_within_atomic_spheres_μB": {"Mn": 2.55, "O": 0.35, "Zn": 0.24}}, "ground_state": {"method": "r²SCAN+U", "program": "dft", "energy_above_hull_meV_per_atom": 96, "band_gap_eV": 0.46, "magnetic_order": "antiferromagnetic"}, "run_times": {"this_property": ["HSE06 single point with band energies (24 atoms, 32 k-points, bands at 6 k-points, spin-polarised): 93 s on 16 vCPUs (Intel Xeon)."]}}